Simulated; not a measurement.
{"formula": "GdPtCrO6", "space_group": "P-31c", "property": "band gap", "method": {"name": "HSE06, without phonons or spin–orbit coupling", "program": "dft", "known_error": "In our tests on 44 magnetic insulators of 3d metals, HSE06 missed the measured gap, mostly an edge of absorption, by 0.7 eV on average, and was usually too wide."}, "notes": ["The least direct gap is taken within one spin.", "HSE06's band edges were sought on its k-mesh, at points where the ground state's bands lie at or near their edges, and where its own levels pointed to a narrower gap. So a place that symmetry doesn't fix is usually taken from those bands, and is only rough.", "HSE06 with spin–orbit coupling isn't set up here for magnets.", "Spin–orbit coupling, which is left out, may change this gap.", "Coordinates of k are in the reciprocal axes of the conventional cell.", "The remaining notes are on the crystal's structure and ground state.", "Without a U, r²SCAN can turn an insulating oxide or halide with moments into a metal.", "r²SCAN can give a metal moments that are too large, or that the real one lacks, and can choose the wrong order."], "caution": "Some of these results are doubtful; see the notes after them.", "values": {"band_gap_eV": 0.73, "gap_type": "indirect", "valence_top_at": "near k = (0.66, −0.31, 0.4)", "conduction_bottom_at": "Γ", "least_direct_gap_eV": 0.97, "least_direct_gap_at": "near k = (0.64, −0.29, 0.38)", "band_gap_with_spin_orbit_eV": null}, "structure": {"cell": {"a": 5.096, "c": 9.731}, "sites": [["Gd", "2b", 0, 0, 0], ["Pt", "2c", "1/3", "2/3", 0.25], ["Cr", "2d", "2/3", "1/3", 0.25], ["O", "12i", 0.0151, 0.3757, 0.6417]], "relaxed_in": "r²SCAN", "starting_structure": "a calculated one from the Open Quantum Materials Database"}, "ground_state": {"method": "r²SCAN", "program": "dft", "energy_above_hull_meV_per_atom": 135, "band_gap_eV": 0.0, "band_gap_with_spin_orbit_eV": 0.0, "magnetic_order": "ferromagnetic"}, "notes_on_the_results": {"notes": ["Both edges belong to the majority spin.", "HSE06 can hold up moments and open a false gap in a compound of a 4d or 5d metal that is really a metal, as many ruthenates and molybdates are.", "The structure was relaxed as a metal's, since r²SCAN leaves it no gap.", "The remaining notes are on the crystal's structure and ground state.", "The Cr ions lie on a symmetry axis and, by a rough count from the net moment, may have their d level partly filled, and no run started from a Jahn–Teller distortion that alternates from ion to ion. So r²SCAN could have missed a gap that needs such a distortion, or an order of the orbitals or charges."]}, "run_times": {"this_property": ["HSE06 single point with band energies, 7 runs (18 atoms, 75 k-points, spin-polarised): from 1.8 min (bands at 19 k-points) to 4.1 min (bands at 8 k-points) on 16 vCPUs (Intel Xeon), summing to 19 min.", "PBEsol+U single point (18 atoms, 12 k-points, spin-polarised): 2.0 min on 4 vCPUs (Intel Xeon).", "PBEsol+U search for the lowest filling of the orbitals (18 atoms, 12 k-points, spin-polarised, light settings): 5.3 min on 4 vCPUs (Intel Xeon).", "PBEsol+U single point, 5 runs (18 atoms, 12 k-points, spin-polarised): 14 to 62 s each on 4 vCPUs (Intel Xeon), summing to 2.2 min.", "Together these used 5.8 vCPU-hours."]}}